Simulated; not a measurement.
{"formula": "GdLaCuO4", "space_group": "I4/mmm", "property": "random alloy", "of": {"alloy": "(Gd1-xLax)2CuO4", "x": 0.5}, "method": {"name": "r²SCAN on a special quasirandom cell of 56 atoms, at 0 K and without the entropy of mixing; the gap is HSE06's without spin–orbit coupling, from that cell's highest filled level to its lowest empty one", "program": "The DFT code, and icet 4.0 for the arrangement", "known_error": "In our tests on nine magnetic oxides of copper, HSE06's gap was always wider than the measured one, by 1.4 eV on average."}, "notes": ["The gap is that of one small arrangement, whose outermost levels may lie on a few atoms, so it can differ in a larger cell.", "Without a U, r²SCAN's gap in a compound with moments on an open d shell can be several times too narrow, or missing.", "HSE06 can hold up the moments of an open d shell, and open a false gap in a compound that is really a metal, or make a real gap far too wide.", "r²SCAN can choose the wrong magnetic order for an end member, or give one to a crystal that really has none.", "The distances are means over each shared site's 4 nearest atoms.", "Our list of phases has no other structure of this formula, so none was compared."], "structure": {"cell": {"a": 3.938, "c": 12.256}, "sites": [[{"Gd": 0.5, "La": 0.5}, "4e", 0, 0, 0.3506], ["Cu", "2a", 0, 0, 0], ["O", "4c", 0, 0.5, 0], ["O", "4d", 0, 0.5, 0.25]], "relaxed_in": "r²SCAN", "starting_structure": "one between the relaxed Gd2CuO4 and La2CuO4, both begun in the structure of Gd2CuO4, which is a calculated one from the Materials Project"}, "values": {"band_gap_eV": 2.35, "mixing_energy_meV_per_atom": 7.9, "interaction_parameter_eV_per_shared_site": 0.11, "formation_energy_eV_per_atom": -2.867, "net_spin_moment_μB_per_atom": 0.0, "mean_sizes_of_spin_moments_in_atomic_spheres_μB": {"Gd": 6.85, "Cu": 0.48}, "density_g_per_cm3": 7.4, "volume_Å3_per_atom": 13.58, "volume_above_vegards_law_percent": 0.2, "mean_nearest_neighbour_distances_Å": {"Gd–O": 2.28, "La–O": 2.37}}, "measured": ["Measured on undoped LaGdCuO4 (I4/mmm): optical gap 1.8 eV (single crystal, in the basal plane, 290 K, charge-transfer exciton absorption peak energy, reflectivity)."], "ground_state": {"method": "r²SCAN", "program": "dft", "energy_above_hull_meV_per_atom": 8}, "notes_on_the_results": {"notes": ["By a learned potential, Gd2CuO4 would distort in this structure and gain 7 meV per atom. Its energy and volume leave that out, while the alloy's cell was free to distort, so the mixing energy may be too low, and the departure from Vegard's law may be the distortion's.", "The cell's spins were started in the antiferromagnetic order that was found for Gd2CuO4. No other start was tried, so a lower state may exist, and a real alloy's spins may be disordered. The mixing energy is taken from each end member's own lowest state, which for La2CuO4 is antiferromagnetic.", "The structure is the supercell's average, in Gd2CuO4's symmetry, and the atoms lie up to 0.14 Å from its sites. A learned potential took the relaxation's first steps, and DFT finished it.", "The formation energy is relative to ferromagnetic hcp Gd, double hcp La, fcc Cu and O₂ molecules."]}, "run_times": {"this_property": ["r²SCAN single point, 18 runs: from 5 s (7 atoms, 288 k-points, light settings) to 19 s (7 atoms, 972 k-points, spin-polarised) on 4 vCPUs (AMD EPYC), summing to 3.5 min.", "r²SCAN single point, 6 runs (spin-polarised): from 6 s (14 atoms, 144 k-points, light settings) to 4.3 min (56 atoms, 72 k-points) on 16 vCPUs (AMD EPYC), summing to 5.2 min.", "r²SCAN relaxation, 5 runs (spin-polarised): from 9 s (7 atoms, 400 k-points, 6 steps) to 5.2 min (56 atoms, 36 k-points, 6 steps) on 16 vCPUs (AMD EPYC), summing to 6.0 min.", "r²SCAN relaxation, 2 runs (7 atoms, 400 k-points): 12 s (4 steps) and 16 s (6 steps) on 4 vCPUs (AMD EPYC).", "r²SCAN single point with band energies, 7 runs (spin-polarised): from 12 s (14 atoms, 200 k-points, bands at 51 k-points) to 11 min (56 atoms, 72 k-points, bands at 126 k-points) on 16 vCPUs (AMD EPYC), summing to 18 min.", "The learned potential PET-MAD, first guess at the structure, which DFT may not use (7 atoms): 11 s on 4 vCPUs (Intel Xeon).", "The learned potential PET-OMat, relaxations of the shaken end members, with the choice of their supercell (56 atoms): 35 s on 4 vCPUs (Intel Xeon).", "icet and the learned potential PET-OMat, search for a special quasirandom structure, and its relaxation to start DFT from (56 atoms): 39 s on 4 vCPUs (Intel Xeon).", "HSE06 single point (56 atoms, 8 k-points, spin-polarised): 1.9 min on 32 vCPUs (AMD EPYC).", "Together these used 9.2 vCPU-hours.", "Its runs, timed or not, include those on its pure end members."]}}